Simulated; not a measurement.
{"formula": "SrFe2Ge2", "space_group": "C2/m", "property": "relaxed structure and formation energy", "method": {"name": "r²SCAN", "program": "dft", "known_error": "On magnetic metals in our tests, it missed measured formation enthalpies by 0.08 eV per atom and volumes by 2% on average. Its competing phases and elements may have used any of our builds. Put on one zero, their energies agreed within 0.13 meV per atom in nine of ten, but about one magnetic run in fifty ended in another state."}, "notes": ["A learned potential took the relaxation's first steps, and DFT finished it. No distortion of lower symmetry was looked for, except any that an order of spins or orbitals brings, so the crystal may be unstable against one.", "The hull is built from a list of measured and predicted phases of these elements, in the same method. Most of those were relaxed by a learned potential and then loosely by DFT, which in a few left the potential's cell as it was.", "In our tests the cohesive energies of 22 transition metals missed by 0.4 eV per atom on average, and a compound carries its elements' errors in proportion.", "The states at the Fermi level are averaged over about 0.1 eV.", "r²SCAN puts the magnetic metals Cr, Fe and Co too low in energy beside many of their compounds, so one that has been made can seem unstable, most of all where that element is among its competing phases. In our tests, the formation energies of CoSb, Co₂P, Zr₂Co, HfCo₂, FeGe, FeSi and Cr₃Si lay about 0.1 to 0.2 eV per atom above measured ones, but those of Pt's alloys with Cr or Fe (CrPt₃, FePt, FePt₃ and Fe₃Pt) lay about as far below.", "r²SCAN can give a metal moments that are too large, or that the real one lacks, and can choose the wrong order."], "caution": "Some of these results are doubtful; see the notes after them.", "structure": {"cell": {"a": 11.758, "b": 4.076, "c": 4.111, "beta": 108.71}, "sites": [["Sr", "2a", 0, 0, 0], ["Fe", "4i", 0.2488, 0, 0.7768], ["Ge", "4i", 0.3723, 0, 0.3905]], "relaxed_in": "r²SCAN", "before_relaxation": {"source": "a calculated one from the Alexandria database", "space_group": "I4/mmm", "cell": {"a": 4.024, "c": 11.108}, "sites": [["Sr", "2a", 0, 0, 0], ["Fe", "4d", 0, 0.5, 0.25], ["Ge", "4e", 0, 0, 0.3637]]}}, "values": {"formation_energy_eV_per_atom": -0.262, "energy_above_hull_meV_per_atom": 91, "cohesive_energy_eV_per_atom": 4.04, "band_gap_eV": 0.0, "states_at_fermi_level_per_eV_per_atom": 0.38, "unenhanced_sommerfeld_coefficient_mJ_per_K2_per_mol_of_atoms": 0.9, "density_g_per_cm3": 6.13, "volume_Å3_per_atom": 18.66, "magnetic_order": "antiferromagnetic", "kind_of_order_is_decided_in_this_method": true, "net_moment_μB_per_formula_unit": 0.0, "dimensions_of_bonding": 3, "is_polar": false, "nearest_neighbours_Å": {"Fe–Ge": 2.45, "Sr–Ge": 3.2}, "neighbours": {"Sr": "8 Ge (4 at 3.20 and 4 at 3.24 Å) and 8 Fe (2 at 3.34, 4 at 3.46 and 2 at 3.57 Å)", "Fe": "4 Ge (2 at 2.45 and 2 at 2.47 Å), 4 Fe (2 at 2.74 and 2 at 3.06 Å) and 4 Sr (1 at 3.34, 2 at 3.46 and 1 at 3.57 Å)", "Ge": "4 Fe (2 at 2.45 and 2 at 2.47 Å), 1 Ge at 2.84 Å and 4 Sr (2 at 3.20 and 2 at 3.24 Å)"}, "lowest_mixture_of_other_formulas": [{"formula": "SrGe2", "space_group": "P-3m1", "share_of_atoms": 0.467, "formation_energy_eV_per_atom": -0.572, "structure_is_from": "the Materials Project"}, {"formula": "Fe9Ge", "space_group": "C2/m", "share_of_atoms": 0.444, "formation_energy_eV_per_atom": -0.05, "structure_is_by_analogy": true}, {"formula": "SrGe", "space_group": "Cmcm", "share_of_atoms": 0.089, "formation_energy_eV_per_atom": -0.721, "structure_is_from": "the Materials Project"}], "energy_above_that_mixture_meV_per_atom": 91}, "notes_on_the_results": {"notes": ["The crystal's relaxation began in space group I4/mmm with 5 atoms in the primitive cell, and didn't keep that symmetry.", "The formation energy is relative to fcc Sr (ferromagnetic in r²SCAN, unlike the real metal; the moments lower that metal by about 8 meV per Sr atom), ferromagnetic bcc Fe and diamond Ge.", "No other structure of this formula was found to lie lower.", "Against the structure on which the magnetic orders were first compared, the lowest one's relaxation strains the crystal by up to 2.0% and shifts atoms by up to 0.12 Å."]}, "run_times": {"relaxation_and_ground_state": ["The learned potential PET-OMat, first guess at the structure, which DFT may not use (5 atoms): 11 s on 4 vCPUs (AMD EPYC).", "r²SCAN single point, 10 runs: from 8 s (5 atoms, 512 k-points, light settings) to 28 s (10 atoms, 432 k-points, spin-polarised) on 4 vCPUs (AMD EPYC), summing to 2.8 min.", "r²SCAN single point, 7 runs (spin-polarised): from 12 s (10 atoms, 288 k-points, light settings) to 17 s (10 atoms, 540 k-points) on 16 vCPUs (AMD EPYC), summing to 94 s.", "r²SCAN relaxation, 2 runs (5 atoms, 400 k-points): 13 s (7 steps) and 22 s (spin-polarised, 6 steps) on 4 vCPUs (AMD EPYC).", "r²SCAN relaxation, 3 runs (10 atoms, spin-polarised): from 12 s (196 k-points, 6 steps) to 18 s (240 k-points, 7 steps) on 16 vCPUs (AMD EPYC), summing to 43 s.", "r²SCAN single point (5 atoms, 512 k-points, spin-polarised, light settings): 29 s on 4 vCPUs (AMD EPYC).", "r²SCAN single point with band energies (10 atoms, 540 k-points, bands at 314 k-points, spin-polarised): 51 s on 16 vCPUs (AMD EPYC).", "Together these used 66 vCPU-minutes."]}}